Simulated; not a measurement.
{"formula": "Cu2HfTe3", "space_group": "C2/m", "property": "Seebeck coefficient against doping and temperature", "of": {"carriers": "holes"}, "method": {"name": "Boltzmann equation at a constant relaxation time, on HSE06's bands with spin–orbit coupling, as our own script fitted them to its levels and r²SCAN's", "program": "The DFT code and BoltzTraP2 26.3.1", "known_error": "In our tests on five undoped semimetals at 300 K, it had the wrong sign in two, and missed the measured coefficients by 8 to 79 μV/K, while it gave another, Fe₂VAl, a false gap of about 1 eV. In later tests with the DFT code on ScAs and WSi₂, whose bands overlap by over 1 eV, it had the right signs, and missed their small coefficients by up to 7 μV/K. In our tests on 16 doped crystals with gaps under 1 eV in r²SCAN, it missed 66 measured coefficients by 20 μV/K in the median, and nine in ten by under 70. Our checks add no k-points between the lines that a note describes, so a value can occasionally be off by several times what they show, above all where many bands cross near an edge, as in a supercell."}, "notes": ["The undoped values hang on the gap, and the coefficient above all on the assumption that electrons and holes have the same relaxation time. At 300 K they hold only for a perfect crystal, since a real one's defects can outnumber so few carriers.", "Each mass is that of one parabolic band with as many holes and the same conductivity or Seebeck coefficient. Those are of the holes alone, and count the undoped crystal's own among them.", "The values without an axis are for grains of all orientations side by side. In so low a symmetry the axes are the conductivity's principal ones, which are found anew at each doping and temperature.", "While one sign of carrier conducts, the coefficient depends on how the relaxation time changes with energy, and not on its length. The second set of values has scattering in proportion to the density of states, which in doped crystals missed measurements by more, nearly always falling short, and sometimes had the wrong sign.", "Doping only moves the Fermi level in the static crystal's bands, which is crude at 10²¹ per cm³. Phonon drag and polarons are left out, and whether the crystal can be so doped or so heated isn't calculated.", "The remaining notes are on the crystal's structure and ground state.", "The ground state's two gaps alone don't show whether spin–orbit coupling has inverted the bands.", "r²SCAN puts Cu's and Ag's filled d levels too high, so such a compound's gap is typically 0.6 to 1.1 eV too narrow, and can close."], "values": {"net_doping_per_cm3": [1e+18, 1e+19, 1e+20, 1e+21], "seebeck_coefficient_microvolt_per_K": {"300 K": [369, 182, 55, 29], "600 K": [270, 267, 112, 53], "900 K": [56, 213, 163, 73]}, "seebeck_coefficient_with_scattering_by_density_of_states_microvolt_per_K": {"300 K": [316, 134, 13, 16], "600 K": [328, 206, 45, 14], "900 K": [186, 209, 81, 12]}, "seebeck_coefficient_by_axis_microvolt_per_K": {"best conducting": {"300 K": [369, 182, 53, 26], "600 K": [249, 263, 105, 49], "900 K": [18, 189, 152, 73]}, "second": {"300 K": [364, 179, 59, 37], "600 K": [352, 271, 122, 61], "900 K": [100, 274, 177, 77]}, "third": {"300 K": [376, 191, 64, 30], "600 K": [278, 284, 131, 52], "900 K": [203, 248, 191, 70]}}, "conductivity_over_relaxation_time_1e18_per_ohm_m_s": {"300 K": [0.091, 0.88, 6.7, 34], "600 K": [0.13, 0.75, 6.0, 33], "900 K": [0.61, 0.88, 5.3, 32]}, "conductivity_over_relaxation_time_by_axis_1e18_per_ohm_m_s": {"best conducting": {"300 K": [0.19, 1.8, 14, 52], "600 K": [0.27, 1.5, 12, 52], "900 K": [1.3, 1.8, 10, 51]}, "second": {"300 K": [0.05, 0.47, 3.5, 26], "600 K": [0.063, 0.4, 3.3, 25], "900 K": [0.29, 0.45, 3.0, 23]}, "third": {"300 K": [0.034, 0.34, 3.0, 23], "600 K": [0.054, 0.32, 2.8, 22], "900 K": [0.25, 0.4, 2.7, 20]}}, "undoped_seebeck_coefficient_microvolt_per_K": {"300 K": 241, "600 K": 79, "900 K": 27}, "undoped_seebeck_coefficient_with_scattering_by_density_of_states_microvolt_per_K": {"300 K": 613, "600 K": 292, "900 K": 175}, "undoped_seebeck_coefficient_by_axis_microvolt_per_K": {"best conducting": {"300 K": 196, "600 K": 45, "900 K": -12}, "second": {"300 K": 478, "600 K": 130, "900 K": 64}, "third": {"300 K": 216, "600 K": 205, "900 K": 191}}, "undoped_conductivity_over_relaxation_time_1e18_per_ohm_m_s": {"300 K": 0.00072, "600 K": 0.095, "900 K": 0.6}, "undoped_conductivity_over_relaxation_time_by_axis_1e18_per_ohm_m_s": {"best conducting": {"300 K": 0.0016, "600 K": 0.2, "900 K": 1.3}, "second": {"300 K": 0.00033, "600 K": 0.043, "900 K": 0.28}, "third": {"300 K": 0.00028, "600 K": 0.039, "900 K": 0.24}}, "undoped_carriers_of_each_sign_per_cm3": {"300 K": 5400000000000000.0, "600 K": 7.8e+17, "900 K": 5.6e+18}, "fermi_level_below_the_valence_band_top_eV": {"300 K": [-0.05, 0.03, 0.17, 0.49], "600 K": [-0.13, -0.03, 0.15, 0.49], "900 K": [-0.15, -0.09, 0.11, 0.47]}, "conductivity_mass_in_electron_masses": {"300 K": [0.31, 0.32, 0.42, 0.84], "600 K": [0.37, 0.38, 0.47, 0.86], "900 K": [0.45, 0.45, 0.53, 0.89]}, "seebeck_mass_in_electron_masses": {"300 K": [0.38, 0.38, 0.4, 0.98], "600 K": [0.4, 0.4, 0.45, 0.89], "900 K": [0.45, 0.45, 0.5, 0.84]}, "highest_power_factor_over_relaxation_time_1e10_W_per_m_K2_s": {"300 K": 3.2, "600 K": 9.6, "900 K": 18}, "doping_at_that_power_factor_per_cm3": {"300 K": 8e+20, "600 K": 8e+20, "900 K": 7e+20}, "seebeck_coefficient_at_that_power_factor_microvolt_per_K": {"300 K": 34, "600 K": 59, "900 K": 85}, "with_a_coefficient_of_at_least_100_microvolt_per_K": {"highest_power_factor_over_relaxation_time_1e10_W_per_m_K2_s": {"300 K": 3.1, "600 K": 7.8, "900 K": 17}, "doping_at_that_power_factor_per_cm3": {"300 K": 2e+19, "600 K": 6e+19, "900 K": 4e+20}, "seebeck_coefficient_at_that_power_factor_microvolt_per_K": {"300 K": 140, "600 K": 142, "900 K": 100}}, "gap_of_these_bands_eV": 0.41}, "structure": {"cell": {"a": 20.421, "b": 4.079, "c": 7.314, "beta": 98.89}, "sites": [["Cu", "4i", 0.0487, 0, 0.1492], ["Cu", "4i", 0.2859, 0, 0.5752], ["Hf", "4i", 0.3535, 0, 0.9469], ["Te", "4i", 0.0807, 0, 0.8226], ["Te", "4i", 0.2496, 0, 0.2176], ["Te", "4i", 0.4152, 0, 0.6389]], "relaxed_in": "r²SCAN", "starting_structure": "a measured one from the Crystallography Open Database"}, "ground_state": {"method": "r²SCAN", "program": "dft", "energy_above_hull_meV_per_atom": 0, "magnetic_order": "none"}, "notes_on_the_results": {"notes": ["The bands are r²SCAN's, corrected by a fit to HSE06's own levels at 36 k-points. Near the edges the fit misses a point that is left out of it by about 5 meV, on average.", "The bands have a gap of 0.41 eV, against a gap of 0.11 eV in r²SCAN with spin–orbit coupling. HSE06 was made self-consistent on a thin k-mesh, which can widen a narrow gap by about 0.05 eV.", "Within 0.3 eV of their top, the valence bands have maxima at Γ (one valley).", "The sums count the calculated bands' states within 1.2 eV of the band edges, with BoltzTraP2's limit on the Fermi function's argument (fd._FD_XMAX) set to 60. For the second set, our script finds the mean squared velocity at each energy in bins of 0.005 meV, on up to eight randomly shifted k-meshes.", "BoltzTraP2 interpolated the bands from 449 k-points that symmetry leaves distinct, and misses further points near the edges by about 1 meV. The crystal's lattice planes lie up to 10.1 Å apart, so each k-point near a band edge was put on a line of 12 across the zone, at right angles to those planes. As a check, the sums were repeated with lines of half as many, and with a Fourier series that is smoother from one line to the next, each time with other random shifts. That changes the given tables of Seebeck coefficients and conductivities by 2% or less, with a coefficient's size taken as at least 86 μV/K and at most 500.", "The undoped crystal's own electrons and holes change the coefficient by 10 μV/K or more up to 10¹⁸ per cm³ at 600 K and up to 10¹⁹ at 900 K, and the second set's often at heavier doping and lower temperature too. Those values hang on the gap, and on giving electrons and holes the same relaxation time.", "The highest power factor is sought among the dopings of 10¹⁷ to 10²¹ per cm³ that give the coefficient the carriers' own sign, and leave the Fermi level within 0.5 eV of the gap. At 300, 600 and 900 K its coefficient is under 100 μV/K in size, so the carriers' own conduction of heat would leave a poor thermoelectric."]}, "run_times": {"this_property": ["r²SCAN+SOC single point with band energies, 8 runs (12 atoms, 80 k-points): from 21 s (bands at 3 k-points) to 58 s (bands at 62 k-points) on 16 vCPUs (AMD EPYC), summing to 5.5 min.", "Gaussian-process model of a hybrid's correction to the bands, 3 runs: 1 to 2 s each on 4 vCPUs (AMD EPYC), summing to 5 s.", "HSE06+SOC single point with band energies, 5 runs (12 atoms, 15 k-points, bands at 6 k-points, light settings): 82 s to 1.9 min each on 32 vCPUs (AMD EPYC), summing to 7.5 min.", "r²SCAN+SOC single point with band energies, 3 runs (12 atoms, 80 k-points, bands at 54 k-points): 86 to 95 s each on 16 vCPUs (Intel Xeon), summing to 4.6 min.", "BoltzTraP2, band interpolation and Boltzmann transport, 3 runs (12 atoms, 9 bands): from 8 s to 12 s (both of those: 449 irreducible k-points) on 4 vCPUs (AMD EPYC), summing to 29 s.", "BoltzTraP2, band interpolation and search for valleys (12 atoms, 9 bands, 293 irreducible k-points): 4 s on 4 vCPUs (AMD EPYC).", "Together these used 6.7 vCPU-hours."]}}